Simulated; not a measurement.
{"formula": "Sr2AuPaS5", "space_group": "Cmc2_1", "property": "relaxed structure and formation energy", "method": {"name": "r²SCAN+rVV10", "program": "dft", "known_error": "On compounds of Pa to Cm in our tests, with or without rVV10, it missed over 50 measured formation enthalpies by 0.07 to 0.08 eV per atom and 147 volumes by 2.2% on average. Its competing phases and elements may have used any of our builds. Put on one zero, their energies agreed within 0.13 meV per atom in nine of ten, but about one magnetic run in fifty ended in another state."}, "notes": ["The values with spin–orbit coupling rest on a further run, with no atom moved. All the others leave it out. With Pa to Cm we haven't tested the coupling's effect on the formation energy against measurement, and it can differ much between functionals and between programs.", "The hull is built from a list of measured and predicted phases of these elements, in the same method. Most of those were relaxed by a learned potential and then loosely by DFT, which in a few left the potential's cell as it was.", "In our tests the cohesive energies of 22 transition metals missed by 0.4 eV per atom on average, and a compound carries its elements' errors in proportion.", "In our tests the cohesive energies of Th to Cm missed by up to 1 eV per atom.", "A label such as Sr1 counts that element's sites, in the structure's order.", "Our list of phases has no other structure of this formula, so none was compared.", "Few compounds of Pa have been made, so a missing competing phase is likelier than usual.", "Protactinium has no stable isotope, so this crystal is radioactive.", "Its two gaps alone don't show whether spin–orbit coupling has inverted the bands.", "With spin–orbit coupling a gap in r²SCAN+rVV10 is usually too narrow, unless the bands are inverted, so it needn't be nearer the real one than the gap without."], "caution": "Some of these results are doubtful; see the notes after them.", "values": {"formation_energy_eV_per_atom": -1.782, "energy_above_hull_meV_per_atom": 25, "cohesive_energy_eV_per_atom": 5.11, "band_gap_eV": 0.44, "gap_is_direct": false, "least_direct_gap_eV": 0.55, "density_g_per_cm3": 5.87, "volume_Å3_per_atom": 24.01, "magnetic_order": "none", "formation_energy_with_spin_orbit_eV_per_atom": -1.787, "band_gap_with_spin_orbit_eV": 0.2, "least_direct_gap_with_spin_orbit_eV": 0.37, "dimensions_of_bonding": 3, "is_polar": true, "nearest_neighbours_Å": {"Au–S": 2.4, "Pa–S": 2.57, "Sr–S": 2.91}, "neighbours": {"Sr1 and Sr2": "8 S at 2.91 to 3.49 Å", "Au": "4 S (1 at 2.40, 2 at 2.47 and 1 at 2.75 Å) and 2 Pa at 3.39 Å [AuS₄, with angles of 95, 100, 111 and 122°]", "Pa": "6 S (1 at 2.57, 1 at 2.62 and 4 at 2.71 Å) and 2 Au at 3.39 Å [PaS₆ octahedron, angles 83 to 98°]", "S1": "2 Au at 2.47 Å, 1 Pa at 2.57 Å and 2 Sr at 3.22 and 3.42 Å", "S2": "2 Pa at 2.71 Å (97° apart) and 3 Sr (1 at 3.16 and 2 at 3.29 Å)", "S3": "2 Pa at 2.71 Å, 1 Au at 2.75 Å and 3 Sr (1 at 3.15 and 2 at 3.49 Å)", "S4": "1 Pa at 2.62 Å and 4 Sr (2 at 3.06 and 2 at 3.11 Å)", "S5": "1 Au at 2.40 Å and 4 Sr (2 at 2.91 and 2 at 2.93 Å)"}, "shortest_distances_of_other_pairs_Å": {"Sr–Au": 3.87}, "lowest_mixture_of_other_formulas": [{"formula": "SrS", "space_group": "Fm-3m", "share_of_atoms": 0.444, "formation_energy_eV_per_atom": -2.489, "structure_is_from": "the Materials Project"}, {"formula": "Pa2S5", "space_group": "C2/c", "share_of_atoms": 0.389, "formation_energy_eV_per_atom": -1.776, "structure_is_from": "Alexandria"}, {"formula": "AuS", "space_group": "C2/m", "share_of_atoms": 0.111, "formation_energy_eV_per_atom": -0.089, "structure_is_from": "our own calculations"}, {"formula": "Au", "share_of_atoms": 0.056}], "energy_above_that_mixture_meV_per_atom": 25}, "structure": {"cell": {"a": 4.065, "b": 17.258, "c": 12.322}, "sites": [["Sr", "4a", 0, 0.1056, 0], ["Sr", "4a", 0, 0.1157, 0.3639], ["Au", "4a", 0, 0.4455, 0.2427], ["Pa", "4a", 0, 0.2026, 0.6702], ["S", "4a", 0, 0.0568, 0.629], ["S", "4a", 0, 0.2879, 0.025], ["S", "4a", 0, 0.2949, 0.3161], ["S", "4a", 0, 0.3541, 0.6773], ["S", "4a", 0, 0.4975, 0.9207]], "relaxed_in": "r²SCAN+rVV10", "before_relaxation": {"source": "a calculated one from the Alexandria database", "space_group": "Cmc2_1", "cell": {"a": 4.103, "b": 17.527, "c": 12.519}, "sites": [["Sr", "4a", 0, 0.1002, 0], ["Sr", "4a", 0, 0.1156, 0.3582], ["Au", "4a", 0, 0.4365, 0.2407], ["Pa", "4a", 0, 0.2069, 0.6609], ["S", "4a", 0, 0.0622, 0.6237], ["S", "4a", 0, 0.2833, 0.0184], ["S", "4a", 0, 0.2907, 0.3024], ["S", "4a", 0, 0.3568, 0.672], ["S", "4a", 0, 0.4977, 0.9118]]}}, "notes_on_the_results": {"notes": ["DFT reaches this structure both by itself and after a learned potential has taken the relaxation's first steps. No distortion of lower symmetry was looked for, except any that an order of spins or orbitals brings, so the crystal may be unstable against one.", "With a gap as narrow as this crystal's, r²SCAN+rVV10 can put the wrong valley lowest, as it does in Ge.", "Through its 8 S, Sr1 shares faces with 3 Sr, edges with 3 Sr, 2 Au and 3 Pa, and corners with 4 Sr, 2 Au and 3 Pa. Through its 8 S, Sr2 shares faces with 3 Sr and 1 Pa, edges with 3 Sr and 2 Pa, and corners with 4 Sr, 5 Au and 2 Pa. Through its 4 S, Au shares edges with 2 Sr and 2 Pa, and corners with 7 Sr and 2 Au (Au–S–Au 111°). Through its 6 S, Pa shares a face with 1 Sr, edges with 5 Sr, 2 Au and 2 Pa, and corners with 5 Sr.", "The formation energy is relative to fcc Sr (ferromagnetic in r²SCAN+rVV10, unlike the real metal; the moments lower that metal by about 8 meV per Sr atom), fcc Au, tetragonal Pa and orthorhombic S₈.", "No moments survive from a start with parallel spins.", "The band gap is indirect, from the zone-boundary point k = (0, 1, 0) to a point near k = (0.39, 0.96, 0.01). The least direct gap lies at the zone-boundary point k = (0, 1, 0). Here k is in the reciprocal axes of the conventional cell.", "In r²SCAN+rVV10, a gap as narrow as this crystal's is often half the real one, or less."]}, "run_times": {"relaxation_and_ground_state": ["The learned potential PET-MAD, first guess at the structure, which DFT may not use (18 atoms): 13 s on 4 vCPUs (AMD EPYC).", "r²SCAN+rVV10 single point, 3 runs (18 atoms, 24 k-points): from 28 s to 55 s (spin-polarised) on 4 vCPUs (Intel Xeon), summing to 2.3 min.", "r²SCAN+rVV10 single point, 3 runs (18 atoms): from 21 s (120 k-points) to 31 s (160 k-points) on 16 vCPUs (Intel Xeon), summing to 75 s.", "r²SCAN+rVV10 relaxation, 2 runs (18 atoms, 6 steps): 18 s (24 k-points) and 27 s (81 k-points) on 16 vCPUs (Intel Xeon).", "r²SCAN+rVV10 single point with band energies, 2 runs (18 atoms, 81 k-points): 20 s (bands at 20 k-points) and 45 s (bands at 85 k-points) on 16 vCPUs (Intel Xeon).", "r²SCAN+rVV10+SOC single point with band energies, 2 runs (18 atoms, 24 k-points): 35 s (bands at 13 k-points) and 55 s (with a search for the band edges over many further k-points) on 16 vCPUs (Intel Xeon).", "Together these used 83 vCPU-minutes."]}}